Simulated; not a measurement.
{"formula": "Sc5Rh", "space_group": "C2/m", "property": "relaxed structure and formation energy", "method": {"name": "r²SCAN", "program": "dft", "known_error": "On alloys and other crystals with few anions or none in our tests, it missed measured formation enthalpies by 0.05 eV per atom and volumes by 1.5% on average. Its competing phases and elements may have used one too. Put on one zero, their energies agreed within 0.13 meV per atom in nine of ten, but about one magnetic run in fifty ended in another state."}, "notes": ["A learned potential took the relaxation's first steps, and DFT finished it. No distortion of lower symmetry was looked for, except any that an order of spins or orbitals brings, so the crystal may be unstable against one.", "The hull is built from a list of measured and predicted phases of these elements, in the same method. Most of those were relaxed by a learned potential and then loosely by DFT, which in a few left the potential's cell as it was.", "In our tests the cohesive energies of 22 transition metals missed by 0.4 eV per atom on average, and a compound carries its elements' errors in proportion.", "The states at the Fermi level are averaged over about 0.1 eV.", "A label such as Sc1 counts that element's sites, in the structure's order.", "The formation energy is relative to hcp Sc (ferromagnetic in r²SCAN, unlike the real metal; the moments lower that metal by about 40 meV per Sc atom) and fcc Rh.", "Our list of phases has no other structure of this formula, so none was compared."], "caution": "Some of these results are doubtful; see the notes after them.", "structure": {"cell": {"a": 11.108, "b": 3.377, "c": 7.592, "beta": 111.1}, "sites": [["Sc", "2a", 0, 0, 0], ["Sc", "4i", 0.3304, 0, 0.2005], ["Sc", "4i", 0.3649, 0, 0.629], ["Rh", "2c", 0, 0, 0.5]], "relaxed_in": "r²SCAN", "before_relaxation": {"source": "a calculated one from the Alexandria database", "space_group": "C2/m", "cell": {"a": 11.08, "b": 3.372, "c": 7.585, "beta": 111.25}, "sites": [["Sc", "2a", 0, 0, 0], ["Sc", "4i", 0.333, 0, 0.204], ["Sc", "4i", 0.3625, 0, 0.6334], ["Rh", "2c", 0, 0, 0.5]]}}, "values": {"formation_energy_eV_per_atom": -0.326, "energy_above_hull_meV_per_atom": 58, "cohesive_energy_eV_per_atom": 4.59, "band_gap_eV": 0.0, "states_at_fermi_level_per_eV_per_atom": 0.76, "unenhanced_sommerfeld_coefficient_mJ_per_K2_per_mol_of_atoms": 1.79, "density_g_per_cm3": 4.1, "volume_Å3_per_atom": 22.14, "magnetic_order": "antiferromagnetic", "kind_of_order_is_decided_in_this_method": true, "net_moment_μB_per_formula_unit": 0.0, "dimensions_of_bonding": 3, "is_polar": false, "nearest_neighbours_Å": {"Sc–Rh": 2.67, "Sc–Sc": 3.1}, "neighbours": {"Sc1": "12 Sc at 3.16 to 3.43 Å", "Sc2": "2 Rh at 2.91 Å and 11 Sc at 3.14 to 3.43 Å", "Sc3": "2 Rh at 2.67 Å (78° apart) and 10 Sc at 3.10 to 3.38 Å", "Rh": "8 Sc (4 at 2.67 and 4 at 2.91 Å) [cube]"}, "shortest_distances_of_other_pairs_Å": {"Rh–Rh": 3.38}, "lowest_mixture_of_other_formulas": [{"formula": "Sc57Rh13", "space_group": "Pm-3", "share_of_atoms": 0.897, "formation_energy_eV_per_atom": -0.427, "structure_is_from": "the Materials Project"}, {"formula": "Sc", "share_of_atoms": 0.103}], "energy_above_that_mixture_meV_per_atom": 58}, "notes_on_the_results": {"notes": ["The relaxed crystal is itself among the listed phases, one from Alexandria.", "DFT often gives a metal weak moments that the real one lacks, so this one's may not be real."]}, "run_times": {"relaxation_and_ground_state": ["The learned potential PET-MAD, first guess at the structure, which DFT may not use (6 atoms): 15 s on 4 vCPUs (AMD EPYC).", "r²SCAN single point, 2 runs (6 atoms): 17 s (400 k-points, light settings) and 18 s (81 k-points, spin-polarised) on 4 vCPUs (AMD EPYC).", "r²SCAN single point, 14 runs (spin-polarised): from 13 s (6 atoms, 400 k-points, light settings) to 1.8 min (24 atoms, 100 k-points, light settings) on 16 vCPUs (AMD EPYC), summing to 8.7 min.", "r²SCAN relaxation, 2 runs (spin-polarised): 21 s (6 atoms, 288 k-points, 5 steps) and 49 s (12 atoms, 144 k-points, 6 steps) on 16 vCPUs (AMD EPYC).", "r²SCAN single point with band energies (12 atoms, 405 k-points, bands at 261 k-points, spin-polarised): 83 s on 16 vCPUs (AMD EPYC).", "Together these used 3.1 vCPU-hours."]}}